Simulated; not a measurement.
{"formula": "Cu2CoSe4", "space_group": "C2/m", "property": "Bader charges", "method": {"name": "r²SCAN, with Bader's analysis of the density", "program": "our DFT code", "known_error": "In our tests on over 100 crystals, our DFT code's and VASP's mean charges of an element differed by 0.01 e in the median, and by about 0.3 e at most, in perchlorates, where our DFT code's match a calculation with all the electrons."}, "notes": ["Sites are numbered by element in the order of the structure's list, and are given only where an element's atoms differ by 0.05 e or more.", "A Bader charge is not an oxidation state: in a salt it's usually smaller, and in an alloy it also counts how the atoms share the space.", "Our own script averages the atoms' charges, and gives any maximum of the density on a bond between two like atoms of a non-metal or metalloid to those atoms.", "Electrons between the atoms, as in an electride, count as an atom's unless the density has a maximum there."], "structure": {"cell": {"a": 11.803, "b": 3.698, "c": 6.2, "beta": 118.31}, "sites": [["Cu", "4i", 0.2786, 0, 0.2965], ["Co", "2a", 0, 0, 0], ["Se", "4i", 0.0975, 0, 0.4391], ["Se", "4i", 0.3677, 0, 0.0045]], "relaxed_in": "r²SCAN", "starting_structure": "a calculated one from the Alexandria database"}, "values": {"mean_charges_e": {"Cu": 0.53, "Co": 0.55, "Se": -0.4}, "charges_of_unlike_sites_e": {"Se1": -0.34, "Se2": -0.46}, "mean_basin_volumes_Å3": {"Cu": 11.7, "Co": 10.4, "Se": 21.3}}, "ground_state": {"method": "r²SCAN", "program": "our DFT code", "energy_above_hull_meV_per_atom": 126, "magnetic_order": "none"}, "run_times": {"this_property": ["Our DFT code, r²SCAN single point with Bader charges (7 atoms, 784 k-points): 25 s on 16 vCPUs (Intel Xeon)."]}}